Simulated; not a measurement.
{"formula": "AlP", "space_group": "F-43m", "property": "Seebeck coefficient against doping and temperature", "of": {"carriers": "electrons"}, "method": {"name": "Boltzmann equation at a constant relaxation time, on r²SCAN's bands with spin–orbit coupling", "program": "The DFT code and BoltzTraP2 26.3.1", "known_error": "In our only tests with gaps over 1 eV in r²SCAN, on three oxides and TiCoSb, whose gaps reach 2.2 eV, it fell short of all 14 measured coefficients, typically by a third."}, "notes": ["BoltzTraP2 interpolated the bands from 257 k-points that symmetry leaves distinct, and misses further points near the edges by about 1 meV.", "Each mass is that of one parabolic band with as many electrons and the same conductivity or Seebeck coefficient.", "While one sign of carrier conducts, the coefficient depends on how the relaxation time changes with energy, and not on its length. The second set of values has scattering in proportion to the density of states, which in doped crystals missed measurements by more, nearly always falling short, and sometimes had the wrong sign.", "Doping only moves the Fermi level in the static crystal's bands, which is crude at 10²¹ per cm³. Phonon drag and polarons are left out, and whether the crystal can be so doped or so heated isn't calculated.", "The remaining notes are on the crystal's structure and ground state.", "The gap in r²SCAN is typically 20 to 30% too narrow, by our tests."], "caution": "Some of these results are doubtful; see the notes after them.", "values": {"net_doping_per_cm3": [1e+18, 1e+19, 1e+20, 1e+21], "seebeck_coefficient_microvolt_per_K": {"300 K": [-458, -264, -100, -28], "600 K": [-550, -353, -170, -56], "900 K": [-607, -409, -220, -83]}, "seebeck_coefficient_with_scattering_by_density_of_states_microvolt_per_K": {"300 K": [-406, -216, -66, -12], "600 K": [-497, -301, -123, -25], "900 K": [-550, -353, -166, -40]}, "conductivity_over_relaxation_time_1e18_per_ohm_m_s": {"300 K": [0.083, 0.83, 7.9, 64], "600 K": [0.079, 0.79, 7.6, 64], "900 K": [0.075, 0.75, 7.3, 64]}, "undoped_seebeck_coefficient_microvolt_per_K": {"900 K": -328}, "undoped_seebeck_coefficient_with_scattering_by_density_of_states_microvolt_per_K": {"900 K": -891}, "undoped_conductivity_over_relaxation_time_1e18_per_ohm_m_s": {"900 K": 9.9e-05}, "undoped_carriers_of_each_sign_per_cm3": {"900 K": 870000000000000.0}, "fermi_level_above_the_conduction_band_bottom_eV": {"300 K": [-0.07, -0.01, 0.09, 0.41], "600 K": [-0.2, -0.08, 0.07, 0.4], "900 K": [-0.35, -0.17, 0.03, 0.39]}, "conductivity_mass_in_electron_masses": {"300 K": [0.34, 0.34, 0.36, 0.44], "600 K": [0.36, 0.36, 0.37, 0.44], "900 K": [0.37, 0.38, 0.38, 0.44]}, "seebeck_mass_in_electron_masses": {"300 K": [0.76, 0.76, 0.77, 0.94], "600 K": [0.78, 0.78, 0.79, 0.95], "900 K": [0.8, 0.8, 0.82, 0.97]}, "highest_power_factor_over_relaxation_time_1e10_W_per_m_K2_s": {"300 K": 8.2, "600 K": 23, "900 K": 44}, "doping_at_that_power_factor_per_cm3": {"300 K": 6e+19, "600 K": 2e+20, "900 K": 1e+21}, "seebeck_coefficient_at_that_power_factor_microvolt_per_K": {"300 K": -134, "600 K": -133, "900 K": -83}, "with_a_coefficient_of_at_least_100_microvolt_per_K": {"highest_power_factor_over_relaxation_time_1e10_W_per_m_K2_s": {"900 K": 44}, "doping_at_that_power_factor_per_cm3": {"900 K": 7e+20}, "seebeck_coefficient_at_that_power_factor_microvolt_per_K": {"900 K": -100}}, "gap_of_these_bands_eV": 1.91}, "structure": {"cell": {"a": 5.479}, "sites": [["Al", "4a", 0, 0, 0], ["P", "4c", 0.25, 0.25, 0.25]], "relaxed_in": "r²SCAN", "starting_structure": "a measured one from the Crystallography Open Database"}, "ground_state": {"method": "r²SCAN", "program": "dft", "energy_above_hull_meV_per_atom": 0, "magnetic_order": "none"}, "notes_on_the_results": {"notes": ["The bands have a gap of 1.91 eV, against a gap of 1.93 eV without spin–orbit coupling.", "Within 0.3 eV of their bottom, the conduction bands have minima at X (3 valleys). Valleys with a barrier of under 15 meV between them count as one.", "The undoped values hang on the gap, and the coefficient above all on the assumption that electrons and holes have the same relaxation time. At 900 K they hold only for a perfect crystal, since a real one's defects can outnumber so few carriers. At 900 K the coefficient can be tens of μV/K off, since the sums count no state over 18 kT from the Fermi level. At 300 and 600 K the gap is too wide for the sums to give them.", "The highest power factor is sought among the dopings of 10¹⁷ to 10²¹ per cm³ that give the coefficient the carriers' own sign, and leave the Fermi level within 0.5 eV of the gap. At 900 K it is still rising at one of those limits. At 900 K its coefficient is under 100 μV/K in size, so the carriers' own conduction of heat would leave a poor thermoelectric."]}, "run_times": {"this_property": ["r²SCAN+SOC single point with band energies, 4 runs (2 atoms, 6×6×6 k-mesh): from 4 s (bands at 6 k-points) to 7 s (bands at 124 k-points) on 4 vCPUs, summing to 22 s.", "BoltzTraP2, band interpolation and Boltzmann transport (2 atoms, 10 bands, 257 irreducible k-points): 35 s on 4 vCPUs (AMD EPYC).", "BoltzTraP2, band interpolation and search for valleys (2 atoms, 10 bands, 257 irreducible k-points): 42 s on 4 vCPUs (AMD EPYC).", "Together these used 6.6 vCPU-minutes."]}}